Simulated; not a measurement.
{"formula": "Cs2Se5", "space_group": "P2_12_12_1", "property": "relaxed structure and formation energy", "method": {"name": "r²SCAN+rVV10", "program": "dft", "known_error": "On compounds with a large volume per atom in our tests, it missed measured formation enthalpies by 0.06 eV per atom and volumes by 1.7% on average. Its competing phases and elements may have used any of our builds. Put on one zero, their energies agreed within 0.13 meV per atom in nine of ten, but about one magnetic run in fifty ended in another state."}, "notes": ["A learned potential took the relaxation's first steps, and DFT finished it. No distortion of lower symmetry was looked for, except any that an order of spins or orbitals brings, so the crystal may be unstable against one.", "The hull is built from a list of measured and predicted phases of these elements, in the same method. Most of those were relaxed by a learned potential and then loosely by DFT, which in a few left the potential's cell as it was.", "A label such as Cs1 counts that element's sites, in the structure's order.", "The formation energy is relative to bcc Cs and trigonal Se.", "The gap in r²SCAN+rVV10 is typically 20 to 30% too narrow, by our tests."], "values": {"formation_energy_eV_per_atom": -0.75, "energy_above_hull_meV_per_atom": 0, "cohesive_energy_eV_per_atom": 2.9, "band_gap_eV": 1.11, "gap_is_direct": true, "least_direct_gap_eV": 1.11, "density_g_per_cm3": 4.52, "volume_Å3_per_atom": 34.71, "magnetic_order": "none", "dimensions_of_bonding": 3, "is_polar": false, "nearest_neighbours_Å": {"Se–Se": 2.33, "Cs–Se": 3.52}, "neighbours": {"Cs1": "10 Se at 3.52 to 3.83 Å [1 more Se at 4.33 Å]", "Cs2": "11 Se at 3.66 to 4.25 Å [2 more Se at 4.68 to 4.74 Å]", "Se1": "2 Se at 2.38 and 2.39 Å (105° apart) and 1 Cs at 3.83 Å", "Se2": "1 Se at 2.34 Å and 5 Cs at 3.52 to 3.77 Å", "Se3 and Se5": "2 Se at 2.33 to 2.39 Å (109 to 110° apart) and 4 Cs at 3.62 to 4.14 Å", "Se4": "1 Se at 2.33 Å and 6 Cs at 3.66 to 3.86 Å"}, "lowest_mixture_of_other_formulas": [{"formula": "CsSe3", "space_group": "P-1", "share_of_atoms": 0.762, "formation_energy_eV_per_atom": -0.656, "structure_is_by_analogy": true}, {"formula": "Cs2Se3", "space_group": "Cmc2_1", "share_of_atoms": 0.238, "formation_energy_eV_per_atom": -1.013, "structure_is_from": "the Materials Project"}], "energy_above_that_mixture_meV_per_atom": -9}, "structure": {"cell": {"a": 7.037, "b": 7.422, "c": 18.608}, "sites": [["Cs", "4a", 0.0832, 0.252, 0.1591], ["Cs", "4a", 0.1132, 0.4178, 0.5135], ["Se", "4a", 0.0416, 0.6232, 0.7994], ["Se", "4a", 0.0661, 0.7553, 0.1605], ["Se", "4a", 0.0727, 0.3695, 0.8764], ["Se", "4a", 0.0981, 0.9229, 0.5183], ["Se", "4a", 0.2519, 0.8463, 0.8473]], "relaxed_in": "r²SCAN+rVV10", "before_relaxation": {"source": "a calculated one from the Materials Project", "space_group": "P2_12_12_1", "cell": {"a": 7.208, "b": 7.549, "c": 19.059}, "sites": [["Cs", "4a", 0.0805, 0.25, 0.161], ["Cs", "4a", 0.1194, 0.418, 0.5131], ["Se", "4a", 0.0443, 0.6277, 0.8022], ["Se", "4a", 0.0555, 0.7538, 0.1579], ["Se", "4a", 0.0677, 0.3758, 0.8763], ["Se", "4a", 0.0997, 0.9224, 0.5208], ["Se", "4a", 0.2494, 0.8464, 0.8492]]}}, "notes_on_the_results": {"notes": ["Another structure of this formula, one built by analogy with a form of Cs₂Te₅, in space group Cmcm, lies 8 meV per atom above the crystal.", "No moments survive from a start with parallel spins.", "The band gap is direct, at Γ."]}, "run_times": {"relaxation_and_ground_state": ["r²SCAN+rVV10 single point, 2 runs (28 atoms): 1.9 min (12 k-points, spin-polarised) and 2.0 min (48 k-points) on 4 vCPUs (Intel Xeon).", "r²SCAN+rVV10 relaxation (28 atoms, 12 k-points, 9 steps): 1.9 min on 4 vCPUs (Intel Xeon 6975P-C).", "r²SCAN+rVV10 single point with band energies, 2 runs (28 atoms, 12 k-points): 2.0 min (bands at 33 k-points) and 3.0 min (bands at 4 k-points) on 4 vCPUs.", "Together these used 43 vCPU-minutes."]}}